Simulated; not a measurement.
{"formula": "SrMg3Au", "space_group": "P2_1/m", "property": "plasma frequency and Fermi velocity", "method": {"name": "r²SCAN", "program": "The DFT code and BoltzTraP2 26.3.1", "known_error": "In our tests on 28 metals, its plasma frequencies missed the measured ones by 13% in the median and were mostly too high, most of all in the magnets Fe and FeSn, at 1.7 and 2.6 times the measured."}, "notes": ["BoltzTraP2 interpolated the bands from 4510 irreducible k-points. The sums over the Fermi surface are at 300 K, without spin–orbit coupling. The plasma frequency is Drude's, unscreened. All electrons are taken to have one mean free path λ, which isn't calculated. Correlations that make electrons heavier are left out."], "values": {"plasma_frequency_eV": 4.31, "rms_fermi_velocity_1e5_m_per_s": 5.86, "resistivity_times_mean_free_path_1e-16_ohm_m2": 17.1, "lowest_plasma_frequency_eV": 3.81, "highest_plasma_frequency_eV": 5.08, "resistivity_times_mean_free_path_along_best_axis_1e-16_ohm_m2": 13.2, "resistivity_times_mean_free_path_along_worst_axis_1e-16_ohm_m2": 21.2}, "structure": {"cell": {"a": 5.935, "b": 6.188, "c": 7.567, "beta": 112.84}, "sites": [["Sr", "2e", 0.0735, 0.25, 0.369], ["Mg", "2e", 0.0499, 0.25, 0.883], ["Mg", "4f", 0.4736, 0.5055, 0.1994], ["Au", "2e", 0.6603, 0.25, 0.5361]], "relaxed_in": "r²SCAN", "starting_structure": "a calculated one from the Alexandria database"}, "ground_state": {"method": "r²SCAN", "program": "dft", "energy_above_hull_meV_per_atom": 63, "magnetic_order": "none"}, "notes_on_the_results": {"notes": ["The plasma frequency is 5.08 eV at 4° from the normal to the ab plane, 3.94 along b and 3.81 at 4° from a, with a root mean square of 4.31. On their own k-mesh, these sums have 0.53 states per eV and atom at the Fermi level.", "The resistivity times λ is 13.2 × 10⁻¹⁶ Ω m² at 7° from the normal to the ab plane, 19.2 along b and 21.2 at 7° from a, with a harmonic mean of 17.1."]}, "run_times": {"this_property": ["r²SCAN single point with band energies, 11 runs (10 atoms, 192 k-points): from 13 s (bands at 91 k-points) to 37 s (bands at 1,503 k-points) on 16 vCPUs, summing to 4.6 min.", "BoltzTraP2, band interpolation and Boltzmann transport, 4 runs (10 atoms, 6 bands): from 6 s (91 irreducible k-points) to 14 s (1,640 irreducible k-points) on 4 vCPUs (AMD EPYC), summing to 32 s.", "BoltzTraP2, band interpolation and Boltzmann transport (10 atoms, 6 bands, 4,510 irreducible k-points): 60 s on 32 vCPUs (AMD EPYC).", "Together these used 1.8 vCPU-hours."]}}